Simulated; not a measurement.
{"formula": "BaLa2In2O7", "space_group": "P4_2/mnm", "property": "point defect", "of": {"defect": "La vacancy"}, "method": {"name": "r²SCAN supercell at one k-point, searched from several starting structures in PBEsol, corrected for its size, and set against HSE06's band edges", "program": "VASP 6.6.1, with our DFT code for the band edges and the permittivity, and pydefect 0.10.1 for the correction", "known_error": "This sort of defect wasn't checked systematically, but donors' levels deeper than 0.1 eV were 0.4 eV from measured ones on average, and anion vacancies' 0.6 eV, and localised holes were up to 0.8 eV too deep; formation energies were 0.5 eV off for Schottky and Frenkel pairs, nearly all in halides, and a like calculation of neutral oxygen vacancies was 0.8 eV off."}, "notes": ["The remaining notes are on the crystal's structure and ground state.", "The gap in r²SCAN is typically 20 to 30% too narrow, by our tests."], "caution": "Some of these results are doubtful; see the notes after them.", "structure": {"cell": {"a": 5.942, "c": 20.798}, "sites": [["Ba", "4f", 0.2421, 0.2421, 0], ["La", "8j", 0.2257, 0.2257, 0.1846], ["In", "8j", 0.2424, 0.2424, 0.3989], ["O", "4e", 0, 0, 0.0914], ["O", "4e", 0, 0, 0.3679], ["O", "4g", 0.2969, 0.7031, 0], ["O", "8h", 0, 0.5, 0.1131], ["O", "8j", 0.3136, 0.3136, 0.29]], "relaxed_in": "r²SCAN", "starting_structure": "a measured one from the Crystallography Open Database"}, "values": {"host_band_gap_eV": 4.08, "stable_charges": null, "transition_levels": [{"charges": "+1/0", "above_valence_band_eV": 0.38, "below_conduction_band_eV": 3.7}, {"charges": "0/-1", "above_valence_band_eV": null, "below_conduction_band_eV": null}, {"charges": "-1/-2", "above_valence_band_eV": null, "below_conduction_band_eV": null}, {"charges": "-2/-3", "above_valence_band_eV": 0.99, "below_conduction_band_eV": 3.1, "kind": "hole localised at the defect"}], "formation_energy_with_fermi_level_at_valence_band_top_eV": {"+1": 4.07, "0": 4.44, "-1": null, "-2": 6.3, "-3": 7.29}, "formation_energy_with_fermi_level_in_mid_gap_eV": 1.17, "growth_for_these_energies": {"favours_the_defect": "most", "chemical_potentials_from_elements_at_0_K_eV": {"La": -7.66}, "in_equilibrium_with": ["O₂ gas at 1000 K and 1 bar", "solid BaIn₂O₄ from OQMD"]}, "opposite_growth": {"chemical_potentials_from_elements_at_0_K_eV": {"La": -4.38}, "in_equilibrium_with": ["solid BaLaInO₄ (structure by analogy)", "solid BaIn₄ from the Materials Project", "solid La₂O₃ from the Materials Project"], "adds_to_formation_energy_eV": 3.28}, "unpaired_electrons": {"+1": 0, "0": 1, "-1": 0, "-2": 1, "-3": 0}}, "ground_state": {"method": "r²SCAN", "program": "our DFT code", "energy_above_hull_meV_per_atom": 0, "magnetic_order": "none"}, "notes_on_the_results": {"notes": ["Charges from +3 to −3 were calculated, in a supercell of 96 atoms whose images lie 8.4 Å apart. There, at one mean-value k-point, away from Γ, VASP relaxed 54 defect structures with PBEsol, and then, with r²SCAN, the best at each charge that the defect held. A relaxation stops, often at its first step in the second functional, once it is predicted to gain under 4 meV more in the first or 8 meV in the second, and that gain is counted. One that runs out of steps may have up to 50 meV left. The size correction (after Kumagai and Oba) uses a static permittivity of 22.", "Aligned by the mean electrostatic potential, HSE06's valence-band top lies 0.65 eV below r²SCAN's, and its conduction-band bottom 0.17 eV above r²SCAN's, whose gap is 3.27 eV with the supercell's settings. Unless it is said below, a deep level stays put while those edges move, so its depth changes by that edge's shift.", "At the level (−2/−3) the hole is localised on a pair of O that were 2.86 Å apart. Its energy is taken from the orbital that it empties, in the distorted cell with that orbital filled, since r²SCAN would spread it out, and moves with the valence-band top from r²SCAN to HSE06. In our tests holes that spread this far over their neighbours came out 0.2 to 0.3 eV too deep in a cell of the usual size.", "At a charge of −3, its 7 nearest O (at first 2.31 to 2.71 Å away) move by 0.1 to 0.6 Å outwards. At a charge of 0, with one unpaired electron and 87% of the atoms' spin on two O, one O atom nearby moves 2.0 Å, and then has 1 O at 1.37 Å. At a charge of +1, one O atom nearby moves 3.2 Å, into the empty site, and then has 1 O at 1.45 Å, while one other O atom moves 1.8 Å towards the site, and 3 atoms have between them formed 2 O–O bonds of 1.46 Å. At a charge of +3, one O atom nearby moves 2.0 Å, and then has 1 O at 1.38 Å, while 2 other O atoms move 1.1 to 1.6 Å, and 4 atoms have between them formed 2 O–O bonds of 1.39 Å. At a charge of −2 the defect has the localised hole. It is shared by two O, which close from 2.86 to 2.67 Å and hold 33% and 24% of its orbital.", "At a charge of −1 it or the atoms near it can rearrange, but the best such structure that was found misses being stable by 0.40 eV where it comes nearest: one O atom nearby moves 1.8 Å, and then has 1 O at 1.50 Å.", "The following capture's numbers are only for information, and aren't settled, since the energy of one of its two charges isn't. At a charge of 0 the defect can capture an electron from the conduction-band bottom, which frees 2.75 eV. The atoms then move, by 7.1 amu^½ Å in mass-weighted distance, and give 1.16 eV to phonons, so the emission peaks at 1.59 eV. Of that relaxation, 0.20 eV is the correction for the cell's size, mostly for the ions' polarisation beyond it. The motion and its forces are only those within the cell. By the forces that set off that motion, the phonons' mean energy is 74 meV, and so the Huang–Rhys factor is 16. That makes the band 0.69 eV wide at half its height in the cold, and 0.73 eV at 300 K. The two states' parabolas cross 0.54 eV up, which is the classical barrier to capture without light. Any error in HSE06's gap passes into these energies. This capture is at the level (0/−1), 1.33 eV above the valence-band top and 2.75 eV below the conduction-band bottom. That isn't among the levels above, since the state at a charge of −1 misses being stable by 0.40 eV where it comes nearest. In that state, one O atom nearby moves 1.8 Å, and then has 1 O at 1.50 Å.", "At a charge of +1 at least one starting structure didn't settle, or rearranged the whole cell, and is left out. At a charge of −1 or above, the vacancy's holes can bond the anions around it in many ways. So further starting structures brought those anions together, or moved one towards the empty site. The most promising new structures, if any, were also relaxed in r²SCAN, and count where it finds them clearly lower. A still lower one isn't ruled out. Not every starting structure settled in the search for a distortion that traps a hole at a charge of −3, so a lower state at a charge of −2 may have been missed.", "At a charge of +3, but for the move of the valence-band top to HSE06's, holes are bound hardly more deeply than in the perfect crystal, if at all, and may lie on the host. So that charge isn't counted. The closed shell at a charge of −1 came out unstable beside a stable open one, from whose structure it wasn't started. So a lower form or spin of it may have been missed, and its energy and levels aren't settled. With the Fermi level at the valence-band top, In on La's site and a distant vacancy of In together cost 0.6 eV less, so there this vacancy may turn into such a pair. By this method a hole also traps itself in the perfect crystal, by 0.32 eV, so no more than the rest of its depth binds it to the defect. Whether a charge more positive than +1 is stable isn't known, since that turns on an energy that this method can't give.", "These numbers aren't settled, and are only for information. The charges that came out stable are +3, +1, 0, −2 and −3. With the Fermi level at the valence-band top, the formation energy came out at 3.89 eV at a charge of +3 and 5.78 eV at −1. Counted from the valence-band top, the runs put the level (+3/+1) at 0.09 eV and the level (0/−2) at 0.93 eV.", "O₂ is taken as no richer than at 1000 K and 1 bar, and all else is at 0 K. With the Fermi level less than 1.65 eV below the conduction-band bottom its energy is below zero, so it would form until it had pushed the Fermi level back.", "The level (+1/0) lies inside r²SCAN's own valence band, and would leave the gap if it moved with that edge to HSE06's. By this method, the last hole at a charge of +1 is bound hardly more deeply, if at all, than one that traps itself in the perfect crystal, which gains 0.32 eV with its self-interaction avoided. So it may belong or pass to the host, and that charge may not be stable. Only the nearest neighbours are listed, so longer bonds may be left out. HSE06 often makes so wide a gap too narrow, by a few tenths of an eV or, in the widest, by over 2 eV, so levels may lie further from one edge or both than is given, and one just inside the true gap may be missed. The edges' error also passes into the formation energies of charged states, and of those with a shallow or localised carrier."]}, "run_times": {"this_property": ["Our DFT code, r²SCAN single point (48 atoms, 16 k-points): 24 s on 4 vCPUs (AMD EPYC).", "Our DFT code, HSE06 single point with band energies (48 atoms, 16 k-points, bands at 1 k-point): 5.1 min on 32 vCPUs (AMD EPYC).", "Our DFT code, r²SCAN single point with band energies (48 atoms, 36 k-points, bands at 4 k-points): 16 s on 16 vCPUs (AMD EPYC).", "Our DFT code, r²SCAN DFPT Γ-point phonons, permittivity and Born charges with their ground state (48 atoms, 16 k-points, further k-points of its own for the field's response): 3.8 min on 16 vCPUs (AMD EPYC).", "pydefect, finite-size charge corrections, 74 runs: 2 to 5 s each on 4 vCPUs, summing to 3.2 min.", "Its runs, timed or not, include those on the perfect crystal, and any on an element, but not those behind its hull of competing phases."]}}